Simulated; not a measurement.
{"material": "amorphous La₀.₉Nb₀.₁O₁.₆ on GaN", "family": "amorphous insulators on GaN and silicon carbide", "design": {"channel": "GaN", "host": "La", "guest": "Nb", "share": 0.1, "nitrogen": 0}, "what": "one periodic stack of amorphous La₀.₉Nb₀.₁O₁.₆ and GaN(0001), with two interfaces", "formula": "Ga120La34Nb4H18N120O70", "method": "Quenched from the melt with the learned potential PET-MAD, and partly relaxed in r²SCAN with the channel's inner planes held. The barriers use this stack's line-up, HSE06 edges for the channel, and dielectric-dependent PBE0 edges for the vibrating glass. The channel is two mirrored halves, whose backs are capped with hydrogen and face each other across a gap.", "check_against_measurements": {"summary": "Barriers for holes were compared with 18 photoemission values from three groups, mostly of simple oxides on GaN. A change of insulator within one group's values was 0.63 eV off, against 1.03 eV for predicting no change, but among the metal oxides alone it was hardly better than predicting no change. Barriers for electrons failed the same check (1.6 eV off, no better than no change), and oxynitrides, the interface's own dipole and the other properties are unchecked.", "properties": {"barrier for holes": {"bar": "missed, with an error in a change of 0.63 eV, where 0.5 was allowed and predicting no change gives 1.03", "least_change_taken_as_resolved": "0.65 eV"}}, "failed": {"barrier for electrons": "an error in a change of 1.63 eV, against a bar of 0.50 and 1.60 for predicting no change"}}, "known_limit": "Against 12 measured cases on GaN and SiC, ten of this method's conduction edges were within about 0.8 eV, as often high as low. MgO's was about 3 eV too low, and that of an oxide of Al and Ti 1.5 eV too high. So a change in the barrier for electrons between insulators was no better than predicting none.", "caveats": ["By our own rule, a cell is partly crystallised if its cations' strongest Bragg peak is over half a perfect crystal's. Glassy ones have 0.15 to 0.4 of it, and some lie between.", "The hybrid's gaps of these glasses can miss those of real films by about 2 eV either way. Silica's is 9.9 eV against a measured 8.9 (Afanas'ev and Stesmans, 2000), and MgO's barriers on GaN are 2.3 eV for holes and 0.1 for electrons, against a measured 1.2 and 2.8 (Supardan and colleagues, 2019)."], "against_photoemission": "This very pair wasn't compared. In the check's La₂O₃ on GaN, the barrier for holes is 0.97 eV below one group's measured value. This design may miss by another amount.", "quench_ps": 13.8, "partly_crystallised": false, "strongest_bragg_peak_of_the_cations": 0.356, "barriers_ev": {"electrons": 1.21, "holes": 0.732}, "r2scan_gap_at_one_k_point_ev": 2.092, "largest_force_left_ev_angstrom": 0.289, "structure_from_learned_potential": {"lattice_angstrom": [[9.567, 5.524, 0.0], [-9.567, 5.524, 0.0], [0.0, 0.0, 47.375]], "sites_fractional": [["Ga", 0.0081, 0.5008, 0.5926], ["Ga", 0.1683, 0.8295, 0.5917], ["Ga", 0.9898, 0.9845, 0.5927], ["Ga", 0.1644, 0.3294, 0.5935], ["Ga", 0.3344, 0.6678, 0.5948], ["Ga", 0.3297, 0.1638, 0.5831], ["Ga", 0.5, 0.4984, 0.5934], ["Ga", 0.6638, 0.8343, 0.5916], ["Ga", 0.5003, 0.0051, 0.5933], ["Ga", 0.6762, 0.3347, 0.5925], ["Ga", 0.8361, 0.6651, 0.5829], ["Ga", 0.8328, 0.1636, 0.5951], ["N", 0.1707, 0.6659, 0.5781], ["N", 0.3315, 0.9975, 0.5778], ["N", 0.1589, 0.1582, 0.5788], ["N", 0.3337, 0.4991, 0.58], ["N", 0.4966, 0.8351, 0.5793], ["N", 0.5023, 0.3311, 0.5793], ["N", 0.6671, 0.6651, 0.5785], ["N", 0.8321, 0.9987, 0.5788], ["N", 0.6699, 0.1672, 0.5788], ["N", 0.8394, 0.4995, 0.5778], ["N", 0.0045, 0.8301, 0.5768], ["N", 0.9988, 0.3296, 0.5796], ["Ga", 0.1676, 0.6659, 0.5375], ["Ga", 0.3337, 0.9974, 0.5363], ["Ga", 0.1632, 0.1661, 0.5367], ["Ga", 0.3327, 0.5005, 0.5384], ["Ga", 0.4984, 0.8331, 0.538], ["Ga", 0.5028, 0.3354, 0.5368], ["Ga", 0.6646, 0.6669, 0.5365], ["Ga", 0.8329, 0.0008, 0.5378], ["Ga", 0.6677, 0.166, 0.5379], ["Ga", 0.8347, 0.4977, 0.5362], ["Ga", 0.003, 0.8355, 0.5358], ["Ga", 0.999, 0.332, 0.5382], ["N", 0.0, 0.5, 0.5239], ["N", 0.1667, 0.8333, 0.5239], ["N", 0.0, 0.0, 0.5239], ["N", 0.1667, 0.3333, 0.5239], ["N", 0.3333, 0.6667, 0.5239], ["N", 0.3333, 0.1667, 0.5239], ["N", 0.5, 0.5, 0.5239], ["N", 0.6667, 0.8333, 0.5239], ["N", 0.5, 0.0, 0.5239], ["N", 0.6667, 0.3333, 0.5239], ["N", 0.8333, 0.6667, 0.5239], ["N", 0.8333, 0.1667, 0.5239], ["Ga", 0.0, 0.5, 0.4826], ["Ga", 0.1667, 0.8333, 0.4826], ["Ga", 0.0, 0.0, 0.4826], ["Ga", 0.1667, 0.3333, 0.4826], ["Ga", 0.3333, 0.6667, 0.4826], ["Ga", 0.3333, 0.1667, 0.4826], ["Ga", 0.5, 0.5, 0.4826], ["Ga", 0.6667, 0.8333, 0.4826], ["Ga", 0.5, 0.0, 0.4826], ["Ga", 0.6667, 0.3333, 0.4826], ["Ga", 0.8333, 0.6667, 0.4826], ["Ga", 0.8333, 0.1667, 0.4826], ["N", 0.1667, 0.6667, 0.4691], ["N", 0.3333, 1.0, 0.4691], ["N", 0.1667, 0.1667, 0.4691], ["N", 0.3333, 0.5, 0.4691], ["N", 0.5, 0.8333, 0.4691], ["N", 0.5, 0.3333, 0.4691], ["N", 0.6667, 0.6667, 0.4691], ["N", 0.8333, 1.0, 0.4691], ["N", 0.6667, 0.1667, 0.4691], ["N", 0.8333, 0.5, 0.4691], ["N", 0.0, 0.8333, 0.4691], ["N", 1.0, 0.3333, 0.4691], ["Ga", 0.1667, 0.6667, 0.4278], ["Ga", 0.3333, 1.0, 0.4278], ["Ga", 0.1667, 0.1667, 0.4278], ["Ga", 0.3333, 0.5, 0.4278], ["Ga", 0.5, 0.8333, 0.4278], ["Ga", 0.5, 0.3333, 0.4278], ["Ga", 0.6667, 0.6667, 0.4278], ["Ga", 0.8333, 1.0, 0.4278], ["Ga", 0.6667, 0.1667, 0.4278], ["Ga", 0.8333, 0.5, 0.4278], ["Ga", 0.0, 0.8333, 0.4278], ["Ga", 1.0, 0.3333, 0.4278], ["N", 0.0, 0.5, 0.4143], ["N", 0.1667, 0.8333, 0.4143], ["N", 0.0, 0.0, 0.4143], ["N", 0.1667, 0.3333, 0.4143], ["N", 0.3333, 0.6667, 0.4143], ["N", 0.3333, 0.1667, 0.4143], ["N", 0.5, 0.5, 0.4143], ["N", 0.6667, 0.8333, 0.4143], ["N", 0.5, 0.0, 0.4143], ["N", 0.6667, 0.3333, 0.4143], ["N", 0.8333, 0.6667, 0.4143], ["N", 0.8333, 0.1667, 0.4143], ["Ga", 0.0, 0.5, 0.373], ["Ga", 0.1667, 0.8333, 0.373], ["Ga", 0.0, 0.0, 0.373], ["Ga", 0.1667, 0.3333, 0.373], ["Ga", 0.3333, 0.6667, 0.373], ["Ga", 0.3333, 0.1667, 0.373], ["Ga", 0.5, 0.5, 0.373], ["Ga", 0.6667, 0.8333, 0.373], ["Ga", 0.5, 0.0, 0.373], ["Ga", 0.6667, 0.3333, 0.373], ["Ga", 0.8333, 0.6667, 0.373], ["Ga", 0.8333, 0.1667, 0.373], ["N", 0.1667, 0.6667, 0.3595], ["N", 0.3333, 1.0, 0.3595], ["N", 0.1667, 0.1667, 0.3595], ["N", 0.3333, 0.5, 0.3595], ["N", 0.5, 0.8333, 0.3595], ["N", 0.5, 0.3333, 0.3595], ["N", 0.6667, 0.6667, 0.3595], ["N", 0.8333, 1.0, 0.3595], ["N", 0.6667, 0.1667, 0.3595], ["N", 0.8333, 0.5, 0.3595], ["N", 0.0, 0.8333, 0.3595], ["N", 1.0, 0.3333, 0.3595], ["H", 0.3333, 1.0, 0.3379], ["H", 0.1667, 0.1667, 0.3379], ["H", 0.3333, 0.5, 0.3379], ["H", 0.5, 0.8333, 0.3379], ["H", 0.6667, 0.6667, 0.3379], ["H", 0.6667, 0.1667, 0.3379], ["H", 0.8333, 0.5, 0.3379], ["H", 0.0, 0.8333, 0.3379], ["H", 1.0, 0.3333, 0.3379], ["Ga", 0.9967, 0.5005, 0.0006], ["Ga", 0.1639, 0.832, 0.0007], ["Ga", 0.0015, 0.0023, 0.0013], ["Ga", 0.1698, 0.335, 0.9993], ["Ga", 0.3381, 0.6672, 0.9992], ["Ga", 0.332, 0.1659, 0.0025], ["Ga", 0.5035, 0.499, 0.9997], ["Ga", 0.67, 0.8443, 0.0002], ["Ga", 0.4978, 0.9958, 0.0013], ["Ga", 0.6651, 0.3249, 0.9989], ["Ga", 0.833, 0.6688, 0.0012], ["Ga", 0.8393, 0.1689, 0.9998], ["N", 0.1685, 0.667, 0.0127], ["N", 0.3327, 0.9985, 0.0141], ["N", 0.1673, 0.1694, 0.0141], ["N", 0.3358, 0.499, 0.013], ["N", 0.4989, 0.8327, 0.0142], ["N", 0.502, 0.3314, 0.0134], ["N", 0.6659, 0.6717, 0.0128], ["N", 0.8374, 0.0041, 0.0144], ["N", 0.668, 0.1608, 0.0131], ["N", 0.8282, 0.4975, 0.0136], ["N", 0.0005, 0.8352, 0.0141], ["N", 0.0037, 0.3362, 0.0132], ["Ga", 0.1674, 0.6667, 0.0545], ["Ga", 0.3333, 0.9995, 0.0553], ["Ga", 0.1665, 0.1675, 0.0553], ["Ga", 0.3336, 0.4998, 0.0544], ["Ga", 0.4997, 0.8328, 0.0551], ["Ga", 0.5012, 0.3338, 0.0548], ["Ga", 0.6663, 0.6675, 0.0545], ["Ga", 0.8336, 0.0005, 0.0552], ["Ga", 0.6672, 0.1661, 0.0547], ["Ga", 0.8324, 0.4994, 0.0548], ["Ga", 0.0002, 0.8336, 0.0552], ["Ga", 0.0008, 0.3336, 0.0547], ["N", 0.0, 0.5, 0.0683], ["N", 0.1667, 0.8333, 0.0683], ["N", 0.0, 0.0, 0.0683], ["N", 0.1667, 0.3333, 0.0683], ["N", 0.3333, 0.6667, 0.0683], ["N", 0.3333, 0.1667, 0.0683], ["N", 0.5, 0.5, 0.0683], ["N", 0.6667, 0.8333, 0.0683], ["N", 0.5, 0.0, 0.0683], ["N", 0.6667, 0.3333, 0.0683], ["N", 0.8333, 0.6667, 0.0683], ["N", 0.8333, 0.1667, 0.0683], ["Ga", 0.0, 0.5, 0.1096], ["Ga", 0.1667, 0.8333, 0.1096], ["Ga", 0.0, 0.0, 0.1096], ["Ga", 0.1667, 0.3333, 0.1096], ["Ga", 0.3333, 0.6667, 0.1096], ["Ga", 0.3333, 0.1667, 0.1096], ["Ga", 0.5, 0.5, 0.1096], ["Ga", 0.6667, 0.8333, 0.1096], ["Ga", 0.5, 0.0, 0.1096], ["Ga", 0.6667, 0.3333, 0.1096], ["Ga", 0.8333, 0.6667, 0.1096], ["Ga", 0.8333, 0.1667, 0.1096], ["N", 0.1667, 0.6667, 0.1232], ["N", 0.3333, 1.0, 0.1232], ["N", 0.1667, 0.1667, 0.1232], ["N", 0.3333, 0.5, 0.1232], ["N", 0.5, 0.8333, 0.1232], ["N", 0.5, 0.3333, 0.1232], ["N", 0.6667, 0.6667, 0.1232], ["N", 0.8333, 1.0, 0.1232], ["N", 0.6667, 0.1667, 0.1232], ["N", 0.8333, 0.5, 0.1232], ["N", 0.0, 0.8333, 0.1232], ["N", 1.0, 0.3333, 0.1232], ["Ga", 0.1667, 0.6667, 0.1645], ["Ga", 0.3333, 1.0, 0.1645], ["Ga", 0.1667, 0.1667, 0.1645], ["Ga", 0.3333, 0.5, 0.1645], ["Ga", 0.5, 0.8333, 0.1645], ["Ga", 0.5, 0.3333, 0.1645], ["Ga", 0.6667, 0.6667, 0.1645], ["Ga", 0.8333, 1.0, 0.1645], ["Ga", 0.6667, 0.1667, 0.1645], ["Ga", 0.8333, 0.5, 0.1645], ["Ga", 0.0, 0.8333, 0.1645], ["Ga", 1.0, 0.3333, 0.1645], ["N", 0.0, 0.5, 0.178], ["N", 0.1667, 0.8333, 0.178], ["N", 0.0, 0.0, 0.178], ["N", 0.1667, 0.3333, 0.178], ["N", 0.3333, 0.6667, 0.178], ["N", 0.3333, 0.1667, 0.178], ["N", 0.5, 0.5, 0.178], ["N", 0.6667, 0.8333, 0.178], ["N", 0.5, 0.0, 0.178], ["N", 0.6667, 0.3333, 0.178], ["N", 0.8333, 0.6667, 0.178], ["N", 0.8333, 0.1667, 0.178], ["Ga", 0.0, 0.5, 0.2193], ["Ga", 0.1667, 0.8333, 0.2193], ["Ga", 0.0, 0.0, 0.2193], ["Ga", 0.1667, 0.3333, 0.2193], ["Ga", 0.3333, 0.6667, 0.2193], ["Ga", 0.3333, 0.1667, 0.2193], ["Ga", 0.5, 0.5, 0.2193], ["Ga", 0.6667, 0.8333, 0.2193], ["Ga", 0.5, 0.0, 0.2193], ["Ga", 0.6667, 0.3333, 0.2193], ["Ga", 0.8333, 0.6667, 0.2193], ["Ga", 0.8333, 0.1667, 0.2193], ["N", 0.1667, 0.6667, 0.2328], ["N", 0.3333, 1.0, 0.2328], ["N", 0.1667, 0.1667, 0.2328], ["N", 0.3333, 0.5, 0.2328], ["N", 0.5, 0.8333, 0.2328], ["N", 0.5, 0.3333, 0.2328], ["N", 0.6667, 0.6667, 0.2328], ["N", 0.8333, 1.0, 0.2328], ["N", 0.6667, 0.1667, 0.2328], ["N", 0.8333, 0.5, 0.2328], ["N", 0.0, 0.8333, 0.2328], ["N", 1.0, 0.3333, 0.2328], ["H", 0.3333, 1.0, 0.2543], ["H", 0.1667, 0.1667, 0.2543], ["H", 0.3333, 0.5, 0.2543], ["H", 0.5, 0.8333, 0.2543], ["H", 0.6667, 0.6667, 0.2543], ["H", 0.6667, 0.1667, 0.2543], ["H", 0.8333, 0.5, 0.2543], ["H", 0.0, 0.8333, 0.2543], ["H", 1.0, 0.3333, 0.2543], ["O", 0.6688, 0.294, 0.9608], ["Nb", 0.1698, 0.6864, 0.656], ["O", 0.9855, 0.5052, 0.9621], ["O", 0.357, 0.6634, 0.9607], ["O", 0.1613, 0.5693, 0.8513], ["O", 0.8157, 0.8816, 0.8365], ["O", 0.1662, 0.8065, 0.8138], ["La", 0.6704, 0.3954, 0.8195], ["La", 0.6427, 0.7642, 0.7962], ["O", 0.4115, 0.0673, 0.7521], ["La", 0.5714, 0.7014, 0.9358], ["La", 0.0554, 0.7846, 0.7117], ["La", 0.3498, 0.4467, 0.7687], ["O", 0.0029, 0.0212, 0.9622], ["O", 0.1463, 0.2424, 0.7531], ["O", 0.5675, 0.1582, 0.827], ["O", 0.5563, 0.4094, 0.7411], ["O", 0.8065, 0.9156, 0.6779], ["O", 0.0329, 0.5145, 0.6309], ["O", 0.8256, 0.152, 0.634], ["O", 0.9755, 0.8425, 0.8779], ["La", 0.671, 0.0199, 0.8503], ["O", 0.5488, 0.674, 0.7488], ["La", 0.3901, 0.7213, 0.7186], ["O", 0.8407, 0.6813, 0.9626], ["O", 0.8736, 0.182, 0.9603], ["O", 0.5139, 0.493, 0.6315], ["La", 0.1621, 0.5369, 0.9341], ["La", 0.8681, 0.3651, 0.6641], ["O", 0.016, 0.7156, 0.7594], ["La", 0.4954, 0.2409, 0.6534], ["O", 0.519, 0.6424, 0.8394], ["Nb", 0.576, 0.5523, 0.7143], ["O", 0.6715, 0.8916, 0.9627], ["O", 0.9082, 0.1855, 0.8415], ["O", 0.9586, 0.225, 0.6888], ["O", 0.8711, 0.0251, 0.9123], ["La", 0.6723, 0.0716, 0.9302], ["Nb", 0.0101, 0.1677, 0.9363], ["La", 0.1159, 0.572, 0.7994], ["La", 0.3435, 0.3842, 0.8416], ["O", 0.6385, 0.8115, 0.6295], ["O", 0.1783, 0.8186, 0.6301], ["O", 0.0264, 0.3113, 0.9089], ["O", 0.2361, 0.5864, 0.7565], ["O", 0.0054, 0.5762, 0.9033], ["O", 0.8436, 0.1578, 0.7477], ["O", 0.3562, 0.4449, 0.7165], ["La", 0.8169, 0.9458, 0.726], ["O", 0.3899, 0.9049, 0.8542], ["O", 0.1467, 0.1388, 0.9139], ["La", 0.9771, 0.8268, 0.7981], ["O", 0.1734, 0.33, 0.9586], ["O", 0.5933, 0.4637, 0.6828], ["O", 0.767, 0.6293, 0.7959], ["La", 0.3677, 0.3312, 0.9291], ["Nb", 0.3294, 0.0068, 0.9424], ["La", 0.6405, 0.1578, 0.7301], ["La", 0.7942, 0.4878, 0.9364], ["O", 0.1672, 0.3018, 0.6312], ["O", 0.3189, 0.665, 0.6344], ["O", 0.1824, 0.5426, 0.6851], ["O", 0.0641, 0.9923, 0.7114], ["La", 0.9765, 0.8484, 0.9298], ["O", 0.8908, 0.405, 0.7886], ["O", 0.4596, 0.385, 0.8035], ["La", 0.742, 0.7134, 0.6538], ["O", 0.4561, 0.1668, 0.9185], ["O", 0.6002, 0.9456, 0.7142], ["O", 0.2434, 0.9126, 0.9079], ["O", 0.5448, 0.3841, 0.8604], ["O", 0.8588, 0.4039, 0.7191], ["La", 0.6263, 0.9734, 0.66], ["O", 0.7058, 0.3654, 0.6304], ["O", 0.2891, 0.2158, 0.6772], ["O", 0.3102, 0.1448, 0.9631], ["La", 0.9348, 0.3851, 0.8702], ["O", 0.5772, 0.8687, 0.8972], ["La", 0.9572, 0.1875, 0.7897], ["O", 0.465, 0.9793, 0.9603], ["La", 0.1209, 0.7572, 0.8663], ["O", 0.2632, 0.813, 0.688], ["O", 0.9501, 0.9158, 0.6287], ["La", 0.053, 0.3712, 0.7243], ["O", 0.2348, 0.1395, 0.8502], ["La", 0.2842, 0.1809, 0.7243], ["La", 0.0101, 0.0619, 0.8682], ["O", 0.7039, 0.1896, 0.8842], ["O", 0.9891, 0.6446, 0.6724], ["La", 0.8048, 0.5125, 0.7539], ["O", 0.1821, 0.3918, 0.805], ["O", 0.1641, 0.8542, 0.9612], ["O", 0.874, 0.5571, 0.8478], ["O", 0.5721, 0.9231, 0.8026], ["La", 0.0312, 0.1006, 0.6609], ["La", 0.3974, 0.7014, 0.8698], ["La", 0.4026, 0.9801, 0.799], ["O", 0.8759, 0.9424, 0.776], ["La", 0.4317, 0.1261, 0.8707], ["O", 0.4961, 0.0417, 0.6307], ["La", 0.7403, 0.6643, 0.8639], ["La", 0.3325, 0.4681, 0.6618], ["O", 0.7383, 0.6558, 0.9106], ["O", 0.7791, 0.6789, 0.7191], ["O", 0.3682, 0.5312, 0.904], ["O", 0.5147, 0.4889, 0.9607], ["O", 0.5361, 0.6736, 0.6882], ["O", 0.629, 0.1869, 0.6823]]}, "structure_after_r2scan": {"lattice_angstrom": [[9.567, 5.524, 0.0], [-9.567, 5.524, 0.0], [0.0, 0.0, 47.375]], "sites_fractional": [["Ga", 0.0085, 0.5, 0.5927], ["Ga", 0.168, 0.8286, 0.5916], ["Ga", 0.9882, 0.9825, 0.5934], ["Ga", 0.1639, 0.3281, 0.5936], ["Ga", 0.3342, 0.6674, 0.5949], ["Ga", 0.3289, 0.1629, 0.5838], ["Ga", 0.4983, 0.4979, 0.5943], ["Ga", 0.6632, 0.8345, 0.5922], ["Ga", 0.4993, 0.0062, 0.5932], ["Ga", 0.6755, 0.3352, 0.593], ["Ga", 0.8367, 0.6656, 0.5846], ["Ga", 0.8323, 0.1635, 0.5955], ["N", 0.1706, 0.6652, 0.578], ["N", 0.3305, 0.9969, 0.5775], ["N", 0.1579, 0.1566, 0.5788], ["N", 0.3331, 0.4988, 0.58], ["N", 0.4962, 0.8355, 0.5793], ["N", 0.5011, 0.3313, 0.5795], ["N", 0.6668, 0.6647, 0.5791], ["N", 0.8316, 0.9982, 0.5789], ["N", 0.6699, 0.1682, 0.5788], ["N", 0.8398, 0.5, 0.5781], ["N", 0.0042, 0.8299, 0.5769], ["N", 0.9986, 0.3286, 0.5794], ["Ga", 0.1676, 0.6659, 0.5376], ["Ga", 0.3336, 0.9975, 0.5364], ["Ga", 0.1629, 0.1657, 0.5371], ["Ga", 0.3326, 0.5005, 0.5386], ["Ga", 0.4983, 0.8332, 0.5383], ["Ga", 0.5025, 0.3354, 0.5373], ["Ga", 0.665, 0.6669, 0.5371], ["Ga", 0.8328, 0.0008, 0.5381], ["Ga", 0.6679, 0.1663, 0.5382], ["Ga", 0.8349, 0.4983, 0.5367], ["Ga", 0.0025, 0.8351, 0.5362], ["Ga", 0.9989, 0.3318, 0.5384], ["N", 0.0, 0.5, 0.5239], ["N", 0.1667, 0.8333, 0.5239], ["N", 0.0, 0.0, 0.5239], ["N", 0.1667, 0.3333, 0.5239], ["N", 0.3333, 0.6667, 0.5239], ["N", 0.3333, 0.1667, 0.5239], ["N", 0.5, 0.5, 0.5239], ["N", 0.6667, 0.8333, 0.5239], ["N", 0.5, 0.0, 0.5239], ["N", 0.6667, 0.3333, 0.5239], ["N", 0.8333, 0.6667, 0.5239], ["N", 0.8333, 0.1667, 0.5239], ["Ga", 0.0, 0.5, 0.4826], ["Ga", 0.1667, 0.8333, 0.4826], ["Ga", 0.0, 0.0, 0.4826], ["Ga", 0.1667, 0.3333, 0.4826], ["Ga", 0.3333, 0.6667, 0.4826], ["Ga", 0.3333, 0.1667, 0.4826], ["Ga", 0.5, 0.5, 0.4826], ["Ga", 0.6667, 0.8333, 0.4826], ["Ga", 0.5, 0.0, 0.4826], ["Ga", 0.6667, 0.3333, 0.4826], ["Ga", 0.8333, 0.6667, 0.4826], ["Ga", 0.8333, 0.1667, 0.4826], ["N", 0.1667, 0.6667, 0.4691], ["N", 0.3333, 1.0, 0.4691], ["N", 0.1667, 0.1667, 0.4691], ["N", 0.3333, 0.5, 0.4691], ["N", 0.5, 0.8333, 0.4691], ["N", 0.5, 0.3333, 0.4691], ["N", 0.6667, 0.6667, 0.4691], ["N", 0.8333, 1.0, 0.4691], ["N", 0.6667, 0.1667, 0.4691], ["N", 0.8333, 0.5, 0.4691], ["N", 0.0, 0.8333, 0.4691], ["N", 1.0, 0.3333, 0.4691], ["Ga", 0.1667, 0.6667, 0.4278], ["Ga", 0.3333, 1.0, 0.4278], ["Ga", 0.1667, 0.1667, 0.4278], ["Ga", 0.3333, 0.5, 0.4278], ["Ga", 0.5, 0.8333, 0.4278], ["Ga", 0.5, 0.3333, 0.4278], ["Ga", 0.6667, 0.6667, 0.4278], ["Ga", 0.8333, 1.0, 0.4278], ["Ga", 0.6667, 0.1667, 0.4278], ["Ga", 0.8333, 0.5, 0.4278], ["Ga", 0.0, 0.8333, 0.4278], ["Ga", 1.0, 0.3333, 0.4278], ["N", 0.0, 0.5, 0.4143], ["N", 0.1667, 0.8333, 0.4143], ["N", 0.0, 0.0, 0.4143], ["N", 0.1667, 0.3333, 0.4143], ["N", 0.3333, 0.6667, 0.4143], ["N", 0.3333, 0.1667, 0.4143], ["N", 0.5, 0.5, 0.4143], ["N", 0.6667, 0.8333, 0.4143], ["N", 0.5, 0.0, 0.4143], ["N", 0.6667, 0.3333, 0.4143], ["N", 0.8333, 0.6667, 0.4143], ["N", 0.8333, 0.1667, 0.4143], ["Ga", 0.0, 0.5, 0.373], ["Ga", 0.1667, 0.8333, 0.373], ["Ga", 0.0, 0.0, 0.373], ["Ga", 0.1667, 0.3333, 0.373], ["Ga", 0.3333, 0.6667, 0.373], ["Ga", 0.3333, 0.1667, 0.373], ["Ga", 0.5, 0.5, 0.373], ["Ga", 0.6667, 0.8333, 0.373], ["Ga", 0.5, 0.0, 0.373], ["Ga", 0.6667, 0.3333, 0.373], ["Ga", 0.8333, 0.6667, 0.373], ["Ga", 0.8333, 0.1667, 0.373], ["N", 0.1667, 0.6667, 0.3595], ["N", 0.3333, 1.0, 0.3595], ["N", 0.1667, 0.1667, 0.3595], ["N", 0.3333, 0.5, 0.3595], ["N", 0.5, 0.8333, 0.3595], ["N", 0.5, 0.3333, 0.3595], ["N", 0.6667, 0.6667, 0.3595], ["N", 0.8333, 1.0, 0.3595], ["N", 0.6667, 0.1667, 0.3595], ["N", 0.8333, 0.5, 0.3595], ["N", 0.0, 0.8333, 0.3595], ["N", 1.0, 0.3333, 0.3595], ["H", 0.3333, 1.0, 0.3379], ["H", 0.1667, 0.1667, 0.3379], ["H", 0.3333, 0.5, 0.3379], ["H", 0.5, 0.8333, 0.3379], ["H", 0.6667, 0.6667, 0.3379], ["H", 0.6667, 0.1667, 0.3379], ["H", 0.8333, 0.5, 0.3379], ["H", 0.0, 0.8333, 0.3379], ["H", 1.0, 0.3333, 0.3379], ["Ga", 0.9958, 0.5018, 0.0004], ["Ga", 0.1639, 0.8353, 0.0], ["Ga", 0.9999, 0.0038, 0.0016], ["Ga", 0.1689, 0.3365, 0.9991], ["Ga", 0.3363, 0.6686, 0.9991], ["Ga", 0.3313, 0.1663, 0.0017], ["Ga", 0.5024, 0.4997, 0.9992], ["Ga", 0.6694, 0.8457, 0.0006], ["Ga", 0.4969, 0.9972, 0.0012], ["Ga", 0.6646, 0.3267, 0.9988], ["Ga", 0.8324, 0.6701, 0.0015], ["Ga", 0.8382, 0.1698, 0.0003], ["N", 0.1672, 0.6692, 0.0127], ["N", 0.3322, 1.0, 0.0142], ["N", 0.1674, 0.1709, 0.014], ["N", 0.3352, 0.5004, 0.0129], ["N", 0.4976, 0.8338, 0.0144], ["N", 0.501, 0.3323, 0.0132], ["N", 0.6647, 0.6721, 0.013], ["N", 0.8364, 0.0055, 0.015], ["N", 0.667, 0.1624, 0.0132], ["N", 0.8277, 0.4986, 0.0138], ["N", 0.0005, 0.837, 0.0142], ["N", 0.0033, 0.3378, 0.0134], ["Ga", 0.1672, 0.6671, 0.0542], ["Ga", 0.3332, 0.9997, 0.0551], ["Ga", 0.1667, 0.1678, 0.055], ["Ga", 0.3335, 0.4999, 0.0542], ["Ga", 0.4993, 0.833, 0.055], ["Ga", 0.5008, 0.3338, 0.0545], ["Ga", 0.6659, 0.6674, 0.0544], ["Ga", 0.8335, 0.0007, 0.0554], ["Ga", 0.6669, 0.1661, 0.0546], ["Ga", 0.8323, 0.4994, 0.0547], ["Ga", 0.0003, 0.8338, 0.0551], ["Ga", 0.0009, 0.3339, 0.0545], ["N", 0.0, 0.5, 0.0683], ["N", 0.1667, 0.8333, 0.0683], ["N", 0.0, 0.0, 0.0683], ["N", 0.1667, 0.3333, 0.0683], ["N", 0.3333, 0.6667, 0.0683], ["N", 0.3333, 0.1667, 0.0683], ["N", 0.5, 0.5, 0.0683], ["N", 0.6667, 0.8333, 0.0683], ["N", 0.5, 0.0, 0.0683], ["N", 0.6667, 0.3333, 0.0683], ["N", 0.8333, 0.6667, 0.0683], ["N", 0.8333, 0.1667, 0.0683], ["Ga", 0.0, 0.5, 0.1096], ["Ga", 0.1667, 0.8333, 0.1096], ["Ga", 0.0, 0.0, 0.1096], ["Ga", 0.1667, 0.3333, 0.1096], ["Ga", 0.3333, 0.6667, 0.1096], ["Ga", 0.3333, 0.1667, 0.1096], ["Ga", 0.5, 0.5, 0.1096], ["Ga", 0.6667, 0.8333, 0.1096], ["Ga", 0.5, 0.0, 0.1096], ["Ga", 0.6667, 0.3333, 0.1096], ["Ga", 0.8333, 0.6667, 0.1096], ["Ga", 0.8333, 0.1667, 0.1096], ["N", 0.1667, 0.6667, 0.1232], ["N", 0.3333, 1.0, 0.1232], ["N", 0.1667, 0.1667, 0.1232], ["N", 0.3333, 0.5, 0.1232], ["N", 0.5, 0.8333, 0.1232], ["N", 0.5, 0.3333, 0.1232], ["N", 0.6667, 0.6667, 0.1232], ["N", 0.8333, 1.0, 0.1232], ["N", 0.6667, 0.1667, 0.1232], ["N", 0.8333, 0.5, 0.1232], ["N", 0.0, 0.8333, 0.1232], ["N", 1.0, 0.3333, 0.1232], ["Ga", 0.1667, 0.6667, 0.1645], ["Ga", 0.3333, 1.0, 0.1645], ["Ga", 0.1667, 0.1667, 0.1645], ["Ga", 0.3333, 0.5, 0.1645], ["Ga", 0.5, 0.8333, 0.1645], ["Ga", 0.5, 0.3333, 0.1645], ["Ga", 0.6667, 0.6667, 0.1645], ["Ga", 0.8333, 1.0, 0.1645], ["Ga", 0.6667, 0.1667, 0.1645], ["Ga", 0.8333, 0.5, 0.1645], ["Ga", 0.0, 0.8333, 0.1645], ["Ga", 1.0, 0.3333, 0.1645], ["N", 0.0, 0.5, 0.178], ["N", 0.1667, 0.8333, 0.178], ["N", 0.0, 0.0, 0.178], ["N", 0.1667, 0.3333, 0.178], ["N", 0.3333, 0.6667, 0.178], ["N", 0.3333, 0.1667, 0.178], ["N", 0.5, 0.5, 0.178], ["N", 0.6667, 0.8333, 0.178], ["N", 0.5, 0.0, 0.178], ["N", 0.6667, 0.3333, 0.178], ["N", 0.8333, 0.6667, 0.178], ["N", 0.8333, 0.1667, 0.178], ["Ga", 0.0, 0.5, 0.2193], ["Ga", 0.1667, 0.8333, 0.2193], ["Ga", 0.0, 0.0, 0.2193], ["Ga", 0.1667, 0.3333, 0.2193], ["Ga", 0.3333, 0.6667, 0.2193], ["Ga", 0.3333, 0.1667, 0.2193], ["Ga", 0.5, 0.5, 0.2193], ["Ga", 0.6667, 0.8333, 0.2193], ["Ga", 0.5, 0.0, 0.2193], ["Ga", 0.6667, 0.3333, 0.2193], ["Ga", 0.8333, 0.6667, 0.2193], ["Ga", 0.8333, 0.1667, 0.2193], ["N", 0.1667, 0.6667, 0.2328], ["N", 0.3333, 1.0, 0.2328], ["N", 0.1667, 0.1667, 0.2328], ["N", 0.3333, 0.5, 0.2328], ["N", 0.5, 0.8333, 0.2328], ["N", 0.5, 0.3333, 0.2328], ["N", 0.6667, 0.6667, 0.2328], ["N", 0.8333, 1.0, 0.2328], ["N", 0.6667, 0.1667, 0.2328], ["N", 0.8333, 0.5, 0.2328], ["N", 0.0, 0.8333, 0.2328], ["N", 1.0, 0.3333, 0.2328], ["H", 0.3333, 1.0, 0.2543], ["H", 0.1667, 0.1667, 0.2543], ["H", 0.3333, 0.5, 0.2543], ["H", 0.5, 0.8333, 0.2543], ["H", 0.6667, 0.6667, 0.2543], ["H", 0.6667, 0.1667, 0.2543], ["H", 0.8333, 0.5, 0.2543], ["H", 0.0, 0.8333, 0.2543], ["H", 1.0, 0.3333, 0.2543], ["O", 0.669, 0.2997, 0.9606], ["Nb", 0.1715, 0.6844, 0.6554], ["O", 0.9829, 0.5059, 0.9621], ["O", 0.3503, 0.6646, 0.9606], ["O", 0.1642, 0.5817, 0.8531], ["O", 0.8286, 0.9068, 0.8384], ["O", 0.173, 0.8192, 0.8137], ["La", 0.6801, 0.4371, 0.817], ["La", 0.6563, 0.7715, 0.7982], ["O", 0.401, 0.0767, 0.7522], ["La", 0.5678, 0.7069, 0.9361], ["La", 0.0517, 0.8004, 0.7057], ["La", 0.346, 0.4555, 0.7715], ["O", 0.9951, 0.024, 0.9631], ["O", 0.1401, 0.2432, 0.7576], ["O", 0.5354, 0.2008, 0.8193], ["O", 0.568, 0.4287, 0.7455], ["O", 0.7962, 0.9225, 0.6782], ["O", 0.0369, 0.5086, 0.6306], ["O", 0.8221, 0.1518, 0.6342], ["O", 0.9864, 0.8635, 0.8795], ["La", 0.6824, 0.0072, 0.8532], ["O", 0.5586, 0.6932, 0.7482], ["La", 0.3789, 0.7229, 0.7188], ["O", 0.8404, 0.6833, 0.9632], ["O", 0.87, 0.185, 0.9612], ["O", 0.5074, 0.492, 0.6324], ["La", 0.1555, 0.5383, 0.9334], ["La", 0.866, 0.3685, 0.6643], ["O", 0.0362, 0.7289, 0.752], ["La", 0.4905, 0.2471, 0.6539], ["O", 0.5386, 0.7196, 0.8479], ["Nb", 0.5696, 0.5547, 0.7167], ["O", 0.6709, 0.8927, 0.9634], ["O", 0.911, 0.1998, 0.8427], ["O", 0.9906, 0.2591, 0.6867], ["O", 0.8693, 0.0349, 0.9111], ["La", 0.6726, 0.0895, 0.9304], ["Nb", 0.005, 0.1704, 0.9366], ["La", 0.1171, 0.5751, 0.8016], ["La", 0.3636, 0.4448, 0.8474], ["O", 0.6304, 0.8124, 0.6296], ["O", 0.1758, 0.8164, 0.6296], ["O", 0.0251, 0.315, 0.909], ["O", 0.2434, 0.5936, 0.7593], ["O", 0.9979, 0.5821, 0.9038], ["O", 0.8308, 0.1546, 0.7461], ["O", 0.3525, 0.4449, 0.7189], ["La", 0.7874, 0.9277, 0.7268], ["O", 0.4266, 0.9433, 0.8503], ["O", 0.1419, 0.1339, 0.9163], ["La", 0.0176, 0.8611, 0.787], ["O", 0.1696, 0.3329, 0.9587], ["O", 0.5802, 0.4587, 0.6854], ["O", 0.8094, 0.667, 0.7927], ["La", 0.3606, 0.3304, 0.9283], ["Nb", 0.3316, 0.007, 0.9406], ["La", 0.6312, 0.1627, 0.7294], ["La", 0.7909, 0.4945, 0.936], ["O", 0.1683, 0.2964, 0.6308], ["O", 0.3189, 0.6638, 0.6341], ["O", 0.1922, 0.557, 0.6863], ["O", 0.0515, 0.0023, 0.7127], ["La", 0.9748, 0.8563, 0.9305], ["O", 0.8949, 0.4118, 0.7865], ["O", 0.5104, 0.5108, 0.8081], ["La", 0.7227, 0.7082, 0.6556], ["O", 0.4524, 0.1688, 0.9174], ["O", 0.5827, 0.9471, 0.7139], ["O", 0.2593, 0.896, 0.9069], ["O", 0.5668, 0.4243, 0.8605], ["O", 0.8552, 0.4002, 0.7174], ["La", 0.6137, 0.9737, 0.6602], ["O", 0.7031, 0.3734, 0.6305], ["O", 0.2828, 0.2134, 0.6778], ["O", 0.3136, 0.147, 0.9626], ["La", 0.928, 0.3903, 0.87], ["O", 0.5719, 0.8864, 0.9028], ["La", 0.9226, 0.1731, 0.7905], ["O", 0.4654, 0.9858, 0.9608], ["La", 0.1091, 0.7618, 0.8646], ["O", 0.2626, 0.8213, 0.6857], ["O", 0.9433, 0.9108, 0.6292], ["La", 0.0468, 0.3686, 0.7269], ["O", 0.2641, 0.2059, 0.8578], ["La", 0.2727, 0.1844, 0.7259], ["La", 0.0278, 0.0887, 0.8687], ["O", 0.7015, 0.2006, 0.8836], ["O", 0.9861, 0.6383, 0.6706], ["La", 0.8205, 0.5264, 0.7513], ["O", 0.198, 0.416, 0.8096], ["O", 0.165, 0.8617, 0.9608], ["O", 0.8793, 0.5695, 0.8476], ["O", 0.6327, 0.9771, 0.8029], ["La", 0.0222, 0.1003, 0.6615], ["La", 0.3845, 0.7409, 0.8767], ["La", 0.4265, 0.9897, 0.7987], ["O", 0.8703, 0.9471, 0.7758], ["La", 0.4559, 0.1636, 0.8674], ["O", 0.4912, 0.0479, 0.63], ["La", 0.7486, 0.69, 0.865], ["La", 0.3211, 0.4601, 0.6637], ["O", 0.7424, 0.6726, 0.9112], ["O", 0.7767, 0.6845, 0.7166], ["O", 0.3684, 0.5371, 0.903], ["O", 0.5114, 0.4899, 0.9602], ["O", 0.5289, 0.6734, 0.6887], ["O", 0.6253, 0.1893, 0.6816]]}, "definitions": "The barrier for holes is the channel's valence edge less the insulator's, and that for electrons is the insulator's conduction edge less the channel's. By our own rule, the glass's valence edge passes over one filled level for every 20 anions, which in oxides usually puts it 0.2 to 0.7 eV under the highest, and with nitrogen can put it further. Its conduction edge passes over up to as many empty levels that are spread over fewer than ten atoms.", "run_times": ["r²SCAN and HSE06 on the channel's crystal (4 atoms): 11 s on 16 vCPUs (Intel Xeon).", "melt, quench and vibrations of the glass with PET-MAD, 6 runs (94 atoms): 1,575 to 2,378 s each on 4 vCPUs (AMD EPYC).", "r²SCAN relaxation of the glass in the DFT code, 6 runs (94 atoms): 323 to 930 s each on 16 vCPUs (Intel Xeon).", "levels of the glass in the DFT code, once with HSE06 and twice with dielectric-dependent PBE0, 6 runs (94 atoms): 277 to 584 s each on 16 vCPUs (AMD EPYC, Intel Xeon).", "melt and quench of the insulator on the channel with PET-MAD, 10 runs (276 atoms): 1,076 to 1,831 s each on 16 vCPUs (AMD EPYC).", "r²SCAN relaxation of the stack in the DFT code, 10 runs (366 atoms): 473 to 1,380 s each on 16 vCPUs (AMD EPYC, Intel Xeon)."]}